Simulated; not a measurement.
{"material": "amorphous SiO₂/largely crystalline HfO₂ with an oxide layer of 75% Sc and 25% Ta", "family": "dipole layers between amorphous silica and largely crystalline hafnia", "design": {"dopant": "Ta", "codopant": "Sc", "share": 75}, "added_cations_1e14_per_cm2": {"Sc": 5.44, "Ta": 1.81}, "method": "Learned potentials made this structure. NEP89 quenched the two films, and PET-MAD relaxed them, and then, with every mass set to 25 u, melted the middle of the stack at 5000 K, held it at 3200 K for 4.5 ps, cooled it to 1400 K in 9 ps and then to 100 K, and relaxed it. r²SCAN at 500 eV (PAW, Γ point, dipole correction) then relaxed it for up to 12 steps, towards 0.12 eV/Å. Atoms tagged 0 stayed where the potentials put them, and those tagged 2 moved as one body. The undoped stacks' and crystalline oxides' values were calculated beforehand in the DFT code, with the same PAW files. A threshold shift is the vacuum step of a blank, which is the same stack with a layer of HfO₂, less this stack's.", "check_against_measurements": "This method missed its check: for six elements, differences between mean shifts were 0.32 V off, where 0.25 was allowed and predicting no change gives 0.44. That supports a large change's direction, and not its size. The other quantities are unchecked. Measured with Sc alone, in other stacks: −0.05 V for a whole film of its oxide, with fixed charge taken out (Adachi et al., ECS Transactions 11(4), 157, 2007).", "limits": "There is no silicon channel, gate metal or fixed charge, and the layer was put at the interface by hand. The potentials have no explicit long-range electrostatics. PET-MAD's energies favour large dipoles more than r²SCAN's do, so it probably exaggerates differences between layers. The slab's free faces can set its gap. The melt's height is fixed by an assumed volume for each oxide, which the added thickness mostly repeats.", "note": "This is one small glass. Its step scatters from glass to glass by 0.6 to 1.2 V, depending on the layer, so only the mean of many is a prediction. A state's shares are as the DFT code divides it among the atoms, and another division would give other shares.", "zero_of_the_shifts": "The blank only adds HfO₂ to HfO₂, which should shift nothing, yet its vacuum step lies 0.26 ± 0.05 V from that of the stack with no layer, for an unknown cause. So the zero of these shifts is unsure by about that much, and those from the blank were mostly more negative than the measured ones. This layer's mean shift is negative from the blank and positive from the stack with no layer, so the calculation doesn't show which way it moves a threshold.", "threshold_shift_of_all_cells_V": {"mean": -0.131, "standard_error": 0.081, "cells": 126, "mean_from_the_stack_with_no_layer": 0.129}, "r2SCAN": {"vacuum_step_hafnia_less_silica_eV": -1.036, "slab_gap_eV": 3.93, "highest_filled_state_shares": {"O": 0.94, "Si": 0.0, "Hf": 0.04, "Ta": 0.0, "Sc": 0.02}, "lowest_empty_state_shares": {"O": 0.4, "Si": 0.02, "Hf": 0.09, "Ta": 0.36, "Sc": 0.14}, "threshold_shift_V": 0.02, "largest_force_left_eV_per_angstrom": 0.093, "dopants": {"Sc": {"effective_coordination_number": 5.07, "oxygen_bond_angstrom": 2.079, "share_of_its_oxygens_on_Si": 0.23, "share_of_its_oxygens_on_Hf": 0.81}, "Ta": {"effective_coordination_number": 4.37, "oxygen_bond_angstrom": 1.899, "share_of_its_oxygens_on_Si": 0.5, "share_of_its_oxygens_on_Hf": 0.25}}, "Si_O_Si_bridges": 42, "oxygens_on_one_Si": 12, "O_O_bonds": 0}, "structure_from_the_learned_potentials": {"cell_angstrom": [10.5, 10.5, 29.0], "elements": "O Si O O O Si Si Si Si O O Si O O O O Si O O O O O O Si O Si O O O O O Si O O O O Si O O Si O O Si O Si Si O O O Si Si Si Si O Si Si O Si O O O Si Si O O O O O O O O O O Hf O O O Hf Hf Hf O O O Hf O O O O Hf Hf Hf Hf O Hf Hf O O O O O Hf Hf O O O Hf Hf Hf O O O O O O O Hf O O O O O O O Hf O O Hf Hf Hf O O Hf O O O O Hf O O O O O O Hf Ta O O O O O Sc O O Ta O O O Sc O Sc Sc O Sc O Sc O", "tags": "1001110111111100000110001101011101111010101110000101000111010000011100012222111221212111111121221122212122212222111211122112121221112211221122121111111111111111111111", "positions_angstrom": [[1.78, 1.52, 11.287], [4.524, 10.298, 5.84], [1.972, 4.996, 6.386], [2.942, 10.472, 9.471], [2.17, 4.113, 10.933], [3.15, 1.152, 10.502], [3.104, 3.962, 6.957], [9.42, 6.569, 12.151], [5.514, 10.183, 11.307], [1.157, 8.087, 10.501], [8.596, 4.868, 16.025], [8.021, 1.356, 10.627], [3.797, 2.446, 9.8], [7.33, 2.407, 9.636], [4.598, 0.019, 7.478], [3.506, 0.895, 5.177], [0.924, 6.164, 6.852], [7.426, 4.479, 6.234], [9.435, 8.549, 8.55], [1.725, 9.424, 12.734], [5.753, 3.777, 12.874], [1.912, 10.171, 6.782], [0.801, 6.593, 8.421], [9.848, 1.529, 6.185], [8.306, 7.237, 13.145], [9.319, 3.544, 15.437], [3.828, 8.836, 5.616], [8.952, 2.258, 11.581], [4.62, 3.964, 6.289], [3.026, 2.578, 13.16], [4.592, 4.852, 10.668], [10.458, 7.563, 9.48], [3.237, 8.404, 8.135], [8.729, 3.205, 13.979], [5.554, 6.338, 12.446], [9.335, 4.96, 12.174], [1.55, 7.957, 12.118], [7.57, 10.186, 7.434], [3.702, 5.047, 14.764], [2.565, 8.672, 6.66], [8.828, 7.416, 15.826], [9.697, 3.078, 6.591], [9.459, 3.419, 12.578], [3.571, 10.429, 15.024], [5.798, 4.89, 11.741], [2.15, 1.126, 6.06], [9.974, 0.565, 7.498], [9.91, 5.659, 6.468], [6.497, 2.114, 6.821], [3.471, 4.034, 9.923], [7.138, 0.727, 6.25], [7.676, 7.485, 14.643], [8.919, 4.444, 6.939], [8.658, 4.427, 8.558], [4.135, 9.626, 8.763], [7.345, 4.011, 9.414], [5.305, 9.41, 9.874], [1.921, 2.987, 12.073], [6.092, 4.233, 8.436], [8.843, 0.252, 9.797], [2.488, 2.455, 6.956], [8.942, 10.105, 8.316], [6.124, 3.7, 6.892], [1.508, 7.546, 6.178], [8.492, 1.073, 5.405], [7.128, 4.821, 10.786], [6.879, 0.51, 11.399], [9.377, 6.948, 10.559], [3.309, 4.565, 8.422], [6.03, 0.002, 5.304], [0.724, 1.404, 5.328], [4.227, 0.63, 11.601], [3.578, 2.777, 22.005], [5.329, 3.894, 22.286], [0.082, 5.304, 21.804], [5.322, 5.265, 23.755], [1.861, 9.226, 20.135], [7.049, 0.007, 19.659], [10.314, 6.064, 16.482], [7.081, 1.311, 23.396], [7.079, 0.054, 21.814], [9.692, 1.419, 18.925], [1.828, 0.015, 23.768], [5.308, 3.056, 18.242], [7.076, 8.028, 21.997], [5.222, 9.649, 20.152], [6.498, 1.69, 19.01], [1.603, 1.325, 19.98], [10.407, 5.874, 19.765], [3.305, 0.137, 19.695], [0.484, 2.95, 19.237], [2.748, 0.787, 16.715], [3.567, 5.305, 21.804], [2.306, 4.204, 16.355], [8.832, 3.893, 22.289], [8.825, 5.267, 23.756], [1.257, 2.391, 17.372], [5.164, 4.11, 20.09], [8.834, 0.015, 23.766], [5.329, 0.016, 23.769], [5.326, 9.146, 22.296], [3.483, 5.534, 19.644], [3.576, 0.053, 21.812], [1.812, 4.137, 20.215], [0.081, 2.778, 22.007], [3.572, 6.556, 23.39], [1.829, 3.895, 22.293], [0.131, 10.291, 19.61], [0.08, 0.055, 21.808], [0.075, 8.029, 22.0], [5.332, 2.458, 23.816], [1.821, 7.708, 23.819], [10.422, 7.349, 18.057], [9.325, 4.064, 20.123], [6.785, 9.336, 18.117], [3.58, 1.308, 23.396], [3.478, 4.267, 17.988], [1.73, 6.325, 16.281], [0.254, 4.759, 18.056], [1.832, 2.457, 23.823], [5.327, 7.705, 23.818], [3.216, 2.535, 15.735], [1.298, 10.26, 17.823], [7.074, 6.558, 23.385], [8.582, 6.736, 19.707], [7.072, 5.304, 21.8], [6.878, 5.642, 19.69], [8.827, 9.146, 22.292], [0.081, 1.306, 23.396], [3.604, 9.46, 17.967], [5.234, 6.734, 20.043], [10.208, 0.861, 16.82], [7.083, 2.779, 22.002], [8.822, 7.708, 23.817], [1.788, 6.678, 19.733], [0.357, 4.176, 15.436], [1.825, 9.146, 22.293], [3.574, 8.028, 22.006], [5.643, 3.511, 16.232], [3.694, 6.856, 18.061], [1.826, 5.266, 23.766], [8.83, 2.458, 23.823], [1.037, 0.656, 15.281], [0.075, 6.56, 23.39], [4.268, 6.576, 13.82], [5.752, 1.079, 14.329], [9.34, 9.801, 17.542], [4.383, 8.076, 14.874], [2.88, 7.086, 12.608], [0.532, 3.161, 12.825], [5.181, 8.122, 18.509], [5.435, 9.206, 12.593], [6.951, 4.289, 18.276], [5.386, 9.791, 14.383], [3.867, 1.507, 18.289], [6.444, 6.442, 14.879], [6.706, 6.789, 17.84], [2.054, 7.896, 18.056], [8.972, 2.272, 16.308], [6.685, 5.206, 16.477], [2.166, 0.548, 13.661], [7.048, 9.0, 14.849], [8.403, 8.118, 17.985], [0.328, 7.086, 12.771], [4.803, 2.949, 14.405], [8.822, 9.453, 20.148]]}, "structure_after_r2SCAN": {"cell_angstrom": [10.5, 10.5, 29.0], "elements": "O Si O O O Si Si Si Si O O Si O O O O Si O O O O O O Si O Si O O O O O Si O O O O Si O O Si O O Si O Si Si O O O Si Si Si Si O Si Si O Si O O O Si Si O O O O O O O O O O Hf O O O Hf Hf Hf O O O Hf O O O O Hf Hf Hf Hf O Hf Hf O O O O O Hf Hf O O O Hf Hf Hf O O O O O O O Hf O O O O O O O Hf O O Hf Hf Hf O O Hf O O O O Hf O O O O O O Hf Ta O O O O O Sc O O Ta O O O Sc O Sc Sc O Sc O Sc O", "tags": "1001110111111100000110001101011101111010101110000101000111010000011100012222111221212111111121221122212122212222111211122112121221112211221122121111111111111111111111", "positions_angstrom": [[1.776, 1.507, 11.285], [4.524, 10.298, 5.84], [1.972, 4.996, 6.386], [2.94, 10.472, 9.464], [2.14, 4.104, 10.912], [3.146, 1.145, 10.501], [3.104, 3.962, 6.957], [9.433, 6.56, 12.122], [5.512, 10.179, 11.304], [1.167, 8.075, 10.494], [8.598, 4.866, 16.023], [8.013, 1.355, 10.62], [3.784, 2.441, 9.794], [7.33, 2.404, 9.622], [4.598, 0.019, 7.478], [3.506, 0.895, 5.177], [0.924, 6.164, 6.852], [7.426, 4.479, 6.234], [9.435, 8.549, 8.55], [1.739, 9.411, 12.71], [5.764, 3.775, 12.854], [1.912, 10.171, 6.782], [0.801, 6.593, 8.421], [9.848, 1.529, 6.185], [8.304, 7.205, 13.108], [9.311, 3.555, 15.403], [3.828, 8.836, 5.616], [8.951, 2.25, 11.571], [4.62, 3.964, 6.289], [3.035, 2.59, 13.132], [4.582, 4.836, 10.667], [10.463, 7.568, 9.476], [3.237, 8.404, 8.135], [8.699, 3.259, 13.944], [5.56, 6.344, 12.41], [9.385, 4.949, 12.103], [1.564, 7.94, 12.108], [7.57, 10.186, 7.434], [3.73, 5.04, 14.742], [2.565, 8.672, 6.66], [8.836, 7.402, 15.776], [9.697, 3.078, 6.591], [9.462, 3.418, 12.554], [3.581, 10.437, 14.995], [5.796, 4.89, 11.726], [2.15, 1.126, 6.06], [9.974, 0.565, 7.498], [9.91, 5.659, 6.468], [6.497, 2.114, 6.821], [3.456, 4.028, 9.923], [7.138, 0.727, 6.25], [7.684, 7.47, 14.603], [8.919, 4.444, 6.939], [8.658, 4.427, 8.558], [4.135, 9.626, 8.763], [7.345, 4.007, 9.409], [5.303, 9.408, 9.87], [1.912, 2.982, 12.062], [6.092, 4.233, 8.436], [8.839, 0.25, 9.794], [2.488, 2.455, 6.956], [8.942, 10.105, 8.316], [6.124, 3.7, 6.892], [1.508, 7.546, 6.178], [8.492, 1.073, 5.405], [7.13, 4.814, 10.779], [6.871, 0.515, 11.39], [9.374, 6.96, 10.541], [3.309, 4.565, 8.422], [6.03, 0.002, 5.304], [0.724, 1.404, 5.328], [4.224, 0.623, 11.598], [3.591, 2.811, 21.97], [5.341, 3.928, 22.251], [0.094, 5.338, 21.77], [5.334, 5.298, 23.72], [1.88, 9.25, 20.098], [7.065, 0.022, 19.626], [10.33, 6.061, 16.443], [7.094, 1.345, 23.361], [7.091, 0.088, 21.779], [9.709, 1.425, 18.88], [1.84, 0.048, 23.733], [5.315, 3.063, 18.221], [7.088, 8.062, 21.962], [5.236, 9.661, 20.116], [6.505, 1.71, 19.008], [1.621, 1.344, 19.941], [10.43, 5.88, 19.725], [3.327, 0.148, 19.667], [0.498, 2.956, 19.201], [2.766, 0.779, 16.689], [3.579, 5.338, 21.77], [2.301, 4.177, 16.336], [8.844, 3.926, 22.254], [8.837, 5.301, 23.721], [1.273, 2.393, 17.334], [5.171, 4.123, 20.06], [8.846, 0.049, 23.731], [5.341, 0.049, 23.734], [5.338, 9.179, 22.261], [3.502, 5.544, 19.606], [3.588, 0.087, 21.777], [1.809, 4.17, 20.177], [0.093, 2.811, 21.972], [3.584, 6.59, 23.355], [1.841, 3.929, 22.258], [0.151, 10.309, 19.578], [0.092, 0.089, 21.773], [0.087, 8.063, 21.965], [5.345, 2.491, 23.781], [1.833, 7.742, 23.785], [10.438, 7.352, 18.012], [9.345, 4.08, 20.086], [6.802, 9.354, 18.085], [3.592, 1.342, 23.361], [3.49, 4.269, 17.955], [1.745, 6.301, 16.242], [0.273, 4.757, 18.015], [1.844, 2.491, 23.788], [5.339, 7.739, 23.783], [3.229, 2.525, 15.702], [1.307, 10.275, 17.792], [7.086, 6.592, 23.35], [8.603, 6.748, 19.674], [7.084, 5.337, 21.766], [6.894, 5.668, 19.657], [8.839, 9.179, 22.257], [0.093, 1.34, 23.361], [3.613, 9.47, 17.928], [5.248, 6.757, 20.012], [10.218, 0.857, 16.778], [7.095, 2.812, 21.967], [8.834, 7.741, 23.782], [1.811, 6.692, 19.683], [0.352, 4.164, 15.398], [1.837, 9.179, 22.258], [3.586, 8.062, 21.971], [5.658, 3.492, 16.209], [3.719, 6.857, 18.018], [1.838, 5.299, 23.732], [8.842, 2.492, 23.788], [1.052, 0.656, 15.249], [0.087, 6.593, 23.355], [4.292, 6.567, 13.806], [5.764, 1.064, 14.285], [9.36, 9.795, 17.495], [4.394, 8.076, 14.854], [2.889, 7.068, 12.591], [0.524, 3.122, 12.821], [5.196, 8.136, 18.473], [5.442, 9.19, 12.578], [6.944, 4.305, 18.249], [5.403, 9.782, 14.367], [3.884, 1.511, 18.261], [6.445, 6.433, 14.842], [6.723, 6.801, 17.804], [2.07, 7.89, 18.01], [8.98, 2.257, 16.244], [6.676, 5.209, 16.457], [2.167, 0.547, 13.633], [7.072, 8.988, 14.799], [8.421, 8.12, 17.942], [0.332, 7.08, 12.754], [4.818, 2.939, 14.393], [8.838, 9.473, 20.113]]}, "run_times": ["melt and quench of 2 cells with the learned potential PET-MAD, 64 runs (166 atoms): 2,144 to 5,477 s each on 4 vCPUs (AMD EPYC, Intel Xeon).", "r²SCAN relaxation, 127 runs (166 atoms): 121 to 1,001 s each on 16 vCPUs (AMD EPYC, Intel Xeon).", "HSE06 single point, 4 runs (166 atoms): 422 to 528 s each on 16 vCPUs (AMD EPYC)."]}